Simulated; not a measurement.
{"formula": "TaMnAl", "space_group": "R-3m", "property": "a calculation that gave no result", "of": {"calculation": "magnetocrystalline anisotropy", "settings": {"functional": "r2SCAN", "self-consistent": false}}, "method": {"name": "magnetocrystalline anisotropy, for the crystal as relaxed in r²SCAN", "program": "dft"}, "notes": ["The remaining notes are on the crystal's structure and ground state.", "r²SCAN can give a metal moments that are too large, or that the real one lacks, and can choose the wrong order."], "caution": "The crystal's structure or ground state is in some doubt; see the notes after the results.", "structure": {"cell": {"a": 5.007, "c": 36.911}, "sites": [["Ta", "6c", 0, 0, 0.2369], ["Ta", "6c", 0, 0, 0.3183], ["Ta", "6c", 0, 0, 0.4574], ["Mn", "18h", 0.1602, 0.8398, 0.612], ["Al", "3a", 0, 0, 0], ["Al", "6c", 0, 0, 0.1079], ["Al", "9d", 0.5, 0, 0.5]], "relaxed_in": "r²SCAN", "starting_structure": "a calculated one from the Alexandria database"}, "ground_state": {"method": "r²SCAN", "program": "dft", "energy_above_hull_meV_per_atom": 66, "magnetic_order": "antiferromagnetic"}, "notes_on_the_results": {"notes": ["The anisotropy is not settled, since the spins' response to spin–orbit coupling comes out unstable. An unstable response may be the method's fault, or the calculated collinear order may be no minimum.", "The remaining notes are on the crystal's structure and ground state.", "The crystal lies 66 meV per atom above another structure of this formula, one from Alexandria in space group Imma.", "A non-collinear magnetic order, of which none was calculated, is likely to be lower.", "In its magnetic order, a distortion strains the crystal by up to 0.8% and shifts atoms by up to 0.04 Å, which is averaged out in the structure that is given."]}, "run_times": {"this_calculation": ["r²SCAN single point with force-theorem magnetic anisotropy, stopped by an error, 3 runs (18 atoms, 180 k-points, spin-polarised): 3.2 to 10 min each on 16 vCPUs (Intel Xeon), summing to 18 min."]}}